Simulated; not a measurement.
{"formula": "ThS2Br2", "space_group": "C2/m", "property": "spin–orbit splittings at the band edges", "method": {"name": "r²SCAN with spin–orbit coupling", "program": "dft", "known_error": "In our tests on 11 semiconductors with no atom heavier than tellurium, r²SCAN's split-off energies were typically 5% under the measured ones (in Carrier and Wei, arXiv:cond-mat/0403409), while its gaps are usually too narrow, and its spin splittings have had only one test against measurement (Sakano et al., arXiv:1205.3005)."}, "notes": ["The bands, and so the gap, were made self-consistent with spin–orbit coupling, with no atom moved.", "The crystal has an inversion, which with time reversal keeps every level twofold, so no band's spins are split.", "Coordinates of k are in the reciprocal axes of the conventional cell.", "The remaining notes are on the crystal's structure and ground state.", "The gap in r²SCAN+rVV10 is typically 20 to 30% too narrow, by our tests."], "values": {"r²SCAN_gap_without_the_coupling_eV": 2.46, "r²SCAN_gap_with_the_coupling_eV": 2.46, "valence_top_at": "zone-boundary point k = (0.5, 0.5, −0.5)", "conduction_bottom_at": "near k = (0.56, 0, −0.62)", "valence_spin_splitting_meV": 0, "valence_spin_splitting_coefficient_α_eV_Å": 0, "conduction_spin_splitting_meV": 0, "conduction_spin_splitting_coefficient_α_eV_Å": 0}, "structure": {"cell": {"a": 7.179, "b": 13.245, "c": 7.047, "beta": 111.23}, "sites": [["Th", "4g", 0, 0.1442, 0], ["S", "4i", 0.1327, 0, 0.3176], ["S", "4i", 0.3114, 0, 0.1406], ["Br", "8j", 0.2376, 0.1995, 0.7456]], "relaxed_in": "r²SCAN+rVV10", "starting_structure": "a calculated one, made by putting other elements into a structure from the Materials Project or the Crystallography Open Database and relaxing it with the learned potential PET-OMat"}, "ground_state": {"method": "r²SCAN+rVV10", "program": "dft", "energy_above_hull_meV_per_atom": 39, "magnetic_order": "none"}, "notes_on_the_results": {"notes": ["Without the coupling, neither edge is a threefold level that lies clear of the other bands, so no split-off energy is given."]}, "run_times": {"this_property": ["r²SCAN single point, 2 runs (10 atoms): 7 s (36 k-points) and 19 s (135 k-points) on 4 vCPUs (Intel Xeon).", "r²SCAN single point with band energies (10 atoms, 36 k-points, bands at 81 k-points): 7 s on 16 vCPUs (AMD EPYC).", "r²SCAN single point with band energies, 2 runs (10 atoms, 36 k-points): 12 s (bands at 48 k-points) and 13 s (bands at 30 k-points) on 4 vCPUs (AMD EPYC).", "r²SCAN+SOC single point with band energies (10 atoms, 36 k-points, with a search for the band edges over many further k-points): 19 s on 16 vCPUs (AMD EPYC).", "Together these used 10 vCPU-minutes."]}}